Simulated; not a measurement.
{"formula": "DyTi2Ga4", "space_group": "I4/mmm", "property": "magnetic ground state among collinear orders", "method": {"name": "r²SCAN", "program": "our DFT code", "known_error": "On metals with no moment on V to Ni or in an f shell in our tests, it told rightly whether a magnet has a net moment or is an antiferromagnet in 4 of 7, gave moments to 7 of 18 that have no magnetic order, and made weak magnets' moments several times too large. Its competing phases and elements may have used one too. Put on one zero, their energies agreed within 0.13 meV per atom in nine of ten, but about one magnetic run in fifty ended in another state."}, "notes": ["The moments are spins alone, and a site's is that within a sphere whose radius is about 0.4 of its atom's shortest bond.", "Dy is calculated as trivalent, with its 4f electrons held in the core, so their moment and levels are left out. Its PAW file is pslibrary's, regenerated with an added f projector that was set by agreement with VASP.", "r²SCAN can give a metal moments that are too large, or that the real one lacks, and can choose the wrong order."], "caution": "Some of these results are doubtful; see the notes after them.", "values": {"magnetic_order_without_4f_moments": "antiferromagnetic", "kind_of_order_is_decided_in_this_method": true, "net_moment_without_4f_moments_μB_per_formula_unit": 0.0, "site_moments_without_4f_moments_μB": {"Ti": [0.76, -0.76]}, "list_of_orders": [{"order": "the ground state's order (spins opposed in none of the Ti–Ti pairs at 2.76 Å and all at 4.72 Å)", "energy_meV_per_magnetic_atom": -13.0}, {"order": "spins opposed in none of the Ti–Ti pairs at 2.76 Å and half at 4.72 Å", "energy_meV_per_magnetic_atom": -9.4}, {"order": "spins opposed in none of the Ti–Ti pairs at 2.76 Å and 3/4 at 4.72 Å", "energy_meV_per_magnetic_atom": -9.3}, {"order": "parallel spins", "energy_meV_per_magnetic_atom": 0}, {"order": "spins opposed in all of the Ti–Ti pairs at 2.76 Å and none at 4.72 Å (0.3 μB on Ti)", "energy_meV_per_magnetic_atom": 23}]}, "structure": {"cell": {"a": 6.671, "c": 5.54}, "sites": [["Dy", "2a", 0, 0, 0], ["Ti", "4d", 0, 0.5, 0.25], ["Ga", "8h", 0.3056, 0.3056, 0]], "relaxed_in": "r²SCAN", "starting_structure": "a calculated one from the Materials Project"}, "measured": ["The measured magnetic order of its Dy atoms is ferromagnetic, by neutron diffraction (Saad et al., 2018). The calculation holds the 4f electrons of Dy in the core, and so leaves out their moments.", "A real order can be non-collinear, or repeat over a longer distance than any of the few arrangements that are calculated."], "ground_state": {"method": "r²SCAN", "program": "our DFT code", "energy_above_hull_meV_per_atom": 20}, "notes_on_the_results": {"notes": ["By their coarse meshes of k-points, the list's energies can be several meV off.", "Spins are parallel out to 2.77 Å, and opposed in all of the Ti–Ti pairs at 4.72 Å and in all at 5.47 Å. The spins form alternating (100) layers, 3.3 Å apart.", "This is the lowest state found from 12 collinear starts. The list's distances and energies, per Ti, are from rougher runs with fewer k-points, on the structure relaxed from parallel spins. With the two compared states relaxed and with the full k-points, this state lies 12.6 meV per Ti below parallel spins. The list leaves out further states, from +12.8 up."]}}